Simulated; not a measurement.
{"formula": "La4Ag2ZnAl", "space_group": "R-3m", "property": "Bader charges", "method": {"name": "r²SCAN, with Bader's analysis of the density", "program": "our DFT code", "known_error": "In our tests on over 100 crystals, our DFT code's and VASP's mean charges of an element differed by 0.01 e in the median, and by about 0.3 e at most, in perchlorates, where our DFT code's match a calculation with all the electrons."}, "notes": ["A Bader charge is not an oxidation state: in a salt it's usually smaller, and in an alloy it also counts how the atoms share the space.", "Our own script averages the atoms' charges, and gives any maximum of the density on a bond between two like atoms of a non-metal or metalloid to those atoms.", "Electrons between the atoms, as in an electride, count as an atom's unless the density has a maximum there."], "caution": "The crystal's structure or ground state is in some doubt; see the notes after the results.", "structure": {"cell": {"a": 5.39, "c": 26.377}, "sites": [["La", "6c", 0, 0, 0.1226], ["La", "6c", 0, 0, 0.3728], ["Ag", "6c", 0, 0, 0.247], ["Zn", "3a", 0, 0, 0], ["Al", "3b", 0, 0, 0.5]], "relaxed_in": "r²SCAN", "starting_structure": "a calculated one from the Alexandria database"}, "values": {"mean_charges_e": {"La": 1.21, "Ag": -1.19, "Zn": -1.22, "Al": -1.24}, "mean_basin_volumes_Å3": {"La": 25.5, "Ag": 29.6, "Zn": 28.5, "Al": 31.5}}, "ground_state": {"method": "r²SCAN", "program": "our DFT code", "energy_above_hull_meV_per_atom": 39, "magnetic_order": "ferromagnetic", "kind_of_order_is_decided_in_this_method": false}, "notes_on_the_results": {"notes": ["The remaining notes are on the crystal's structure and ground state.", "The magnetic order is undecided, since the lowest states are too close to rank with confidence. DFT often gives a metal weak moments that the real one lacks, so this one's may not be real."]}, "run_times": {"this_property": ["Our DFT code, r²SCAN single point with Bader charges (8 atoms, 500 k-points, spin-polarised): 23 s on 16 vCPUs (AMD EPYC)."]}}